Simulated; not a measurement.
{"formula": "Y3ScSe4", "space_group": "Cmmm", "property": "band gap", "method": {"name": "HSE06, without phonons or spin–orbit coupling", "program": "dft", "known_error": "In our tests HSE06 closed several narrow gaps, of up to 0.3 eV, and an optical one of 0.75 eV. A zero can also be false where the real crystal has a lower symmetry."}, "notes": ["The calculation keeps the crystal's symmetry, so it could miss a gap that needs orbitals or charges to order, or atoms to pair."], "values": {"band_gap_eV": 0.0}, "structure": {"cell": {"a": 8.051, "b": 11.382, "c": 4.024}, "sites": [["Y", "2a", 0, 0, 0], ["Y", "4f", 0.25, 0.25, 0.5], ["Sc", "2b", 0.5, 0, 0], ["Se", "4h", 0.26, 0, 0.5], ["Se", "4i", 0, 0.2551, 0]], "relaxed_in": "r²SCAN", "starting_structure": "a calculated one from the Alexandria database"}, "ground_state": {"method": "r²SCAN", "program": "dft", "energy_above_hull_meV_per_atom": 20, "band_gap_eV": 0.0, "magnetic_order": "none"}, "run_times": {"this_property": ["HSE06 single point with band energies (8 atoms, 105 k-points, bands at 10 k-points): 24 s on 16 vCPUs (AMD EPYC)."]}}